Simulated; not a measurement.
{"formula": "La2O3", "space_group": "R-3", "property": "relaxed structure and formation energy", "method": {"name": "r²SCAN", "program": "dft", "known_error": "On oxides and halides in our tests, it missed measured formation enthalpies by 0.07 eV per atom and volumes by 1% on average. Its competing phases and elements may have used any of our builds. Put on one zero, their energies agreed within 0.13 meV per atom in nine of ten, but about one magnetic run in fifty ended in another state."}, "notes": ["A learned potential took the relaxation's first steps, and DFT finished it. No distortion of lower symmetry was looked for, except any that an order of spins or orbitals brings, so the crystal may be unstable against one.", "The hull is built from a list of measured and predicted phases of these elements, in the same method. Most of those were relaxed by a learned potential and then loosely by DFT, which in a few left the potential's cell as it was.", "A label such as La1 counts that element's sites, in the structure's order.", "The formation energy is relative to double hcp La and O₂ molecules.", "The gap in r²SCAN is typically 20 to 30% too narrow, by our tests."], "structure": {"cell": {"a": 6.272, "c": 16.626}, "sites": [["La", "3a", 0, 0, 0], ["La", "3b", 0, 0, 0.5], ["La", "6c", 0, 0, 0.2084], ["O", "18f", 0.019, 0.2979, 0.0986]], "relaxed_in": "r²SCAN", "before_relaxation": {"source": "a calculated one from the Alexandria database", "space_group": "R-3", "cell": {"a": 6.281, "c": 16.72}, "sites": [["La", "3a", 0, 0, 0], ["La", "3b", 0, 0, 0.5], ["La", "6c", 0, 0, 0.2075], ["O", "18f", 0.0185, 0.298, 0.0985]]}}, "values": {"formation_energy_eV_per_atom": -3.581, "energy_above_hull_meV_per_atom": 102, "cohesive_energy_eV_per_atom": 6.86, "band_gap_eV": 4.04, "gap_is_direct": false, "least_direct_gap_eV": 4.26, "density_g_per_cm3": 5.73, "volume_Å3_per_atom": 18.88, "magnetic_order": "none", "dimensions_of_bonding": 3, "is_polar": false, "nearest_neighbours_Å": {"La–O": 2.37}, "neighbours": {"La1": "6 O at 2.44 Å [LaO₆ octahedron, angles 80 to 100°]", "La2": "6 O at 2.44 Å [LaO₆ octahedron, angles 80 to 100°]", "La3": "6 O (3 at 2.37 and 3 at 2.57 Å)", "O": "4 La (1 at 2.37, 2 at 2.44 and 1 at 2.57 Å)"}, "shortest_distances_of_other_pairs_Å": {"La–La": 3.46}, "lowest_mixture_of_other_formulas": [{"formula": "La7O12", "space_group": "R-3", "share_of_atoms": 0.76, "formation_energy_eV_per_atom": -3.291, "structure_is_by_analogy": true}, {"formula": "LaO", "space_group": "Fm-3m", "share_of_atoms": 0.24, "formation_energy_eV_per_atom": -3.056, "structure_is_from": "the Materials Project"}], "energy_above_that_mixture_meV_per_atom": -347}, "measured": ["Measured on La2O3 (P-3m1): band gap 5.4 eV (single crystal, optical absorption edge).", "Measured on La2O3 (P-3m1): band gap 5.5 eV.", "Measured on La2O3 (P-3m1): band gap 5.5 eV (optical edge).", "Measured on La2O3 (P-3m1): cohesive energy 7.0141 eV per atom (0 K).", "Measured on La2O3 (P-3m1): cohesive energy 7.052 eV per atom (heats of formation).", "Measured on La2O3 (P-3m1): cohesive energy 6.98 eV per atom (atomization enthalpy at 298 K, from measured heats, thermochemical cycle).", "Measured on La2O3 (P-3m1): density 6.51 g/cm³ (theoretical full density).", "Measured on La2O3 (P-3m1): density 6500 kg/m³, or 6.5 g/cm³.", "Measured on La2O3 (hexagonal, P-3m1): density 6.51 g/cm³ (X-ray).", "Measured on La2O3 (A-type, P-3m1): formation enthalpy -1793.7 kJ/mol (298 K).", "Measured on La2O3 (A-type, P-3m1): formation enthalpy -3.7181 eV/atom (298 K).", "Measured on La2O3 (A-type (hexagonal), P-3m1): formation enthalpy -1793 kJ/mol (298.15 K, combustion calorimetry).", "Measured on La2O3 (C-form, Ia-3): optical gap 5.6 eV (film, onset of strong absorption, UV absorption edge).", "Measured on La2O3 (Ia-3): volume 18.62 Å³/atom (diffraction)."], "notes_on_the_results": {"notes": ["Through its 6 O, La1 shares faces with 2 La, and corners with 12 La (La–O–La 120 to 138°). Through its 6 O, La2 shares edges with 6 La, and corners with 6 La (La–O–La 138°). Through its 6 O, La3 shares a face with 1 La, edges with 6 La, and corners with 3 La (La–O–La 120°).", "The crystal lies 102 meV per atom above another structure of this formula, one from the Materials Project in space group P-3m1. That structure has a formation energy of −3.683 eV per atom and 16.4 Å³ per atom, and is listed with 5 atoms in its primitive cell. On its own mesh of k-points, that structure's gap is 4.2 eV in r²SCAN. The Materials Project or the COD lists a sample in that space group.", "No moments survive from a start with parallel spins.", "The band gap is indirect, from the zone-boundary point k = (0.5, 0, 0.5) to Γ. The least direct gap lies at Γ. Here k is in the reciprocal axes of the conventional cell."]}, "run_times": {"relaxation_and_ground_state": ["The learned potential PET-MAD, first guess at the structure, which DFT may not use (10 atoms): 14 s on 4 vCPUs (AMD EPYC).", "r²SCAN single point, 2 runs (10 atoms): 9 s (4×4×4 k-mesh, spin-polarised) and 12 s (6×6×6 k-mesh) on 4 vCPUs (AMD EPYC).", "r²SCAN relaxation (10 atoms, 4×4×4 k-mesh, 5 steps): 12 s on 4 vCPUs (AMD EPYC).", "r²SCAN single point with band energies, 2 runs (10 atoms, 4×4×4 k-mesh): 12 s (bands at 48 k-points) and 15 s (bands at 68 k-points) on 4 vCPUs (AMD EPYC).", "Together these used 4.9 vCPU-minutes."]}}